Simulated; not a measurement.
{"formula": "Dy2Co3Si5", "space_group": "C2/c", "property": "magnetic ground state among collinear orders", "method": {"name": "r²SCAN", "program": "our DFT code", "known_error": "On metals of V to Ni other than oxides and halides in our tests, it told rightly whether a magnet has a net moment or is an antiferromagnet in 82 of 96, made strong magnets' net moments 14% too large on average, and gave moments to 13 of 22 that have no magnetic order. Its competing phases and elements may have used one too. Put on one zero, their energies agreed within 0.13 meV per atom in nine of ten, but about one magnetic run in fifty ended in another state."}, "notes": ["The moments are spins alone, and a site's is that within a sphere whose radius is about 0.4 of its atom's shortest bond.", "A label such as Co1 counts that element's sites, in the structure's order.", "Dy is calculated as trivalent, with its 4f electrons held in the core, so their moment and levels are left out. Its PAW file is pslibrary's, regenerated with an added f projector that was set by agreement with VASP.", "r²SCAN can give a metal moments that are too large, or that the real one lacks, and can choose the wrong order."], "caution": "Some of these results are doubtful; see the notes after them.", "values": {"magnetic_order_without_4f_moments": "antiferromagnetic", "kind_of_order_is_decided_in_this_method": true, "net_moment_without_4f_moments_μB_per_formula_unit": 0.0, "site_moments_without_4f_moments_μB": {"Co1": [0.63, -0.63], "Co2": [0.11, -0.11]}, "list_of_orders": [{"order": "the ground state's order (spins opposed in none of the Co1–Co1 pairs at 2.74 Å and all at 7.29 Å)", "energy_meV_per_magnetic_atom": -3.3}, {"order": "parallel spins", "energy_meV_per_magnetic_atom": 0}, {"order": "spins opposed in none of the Co1–Co1 pairs at 2.74 Å and half at 7.29 Å", "energy_meV_per_magnetic_atom": 1.8}, {"order": "spins opposed in half of the Co1–Co1 pairs at 2.74 Å and none at 7.29 Å (0.5 μB on Co)", "energy_meV_per_magnetic_atom": 40}]}, "structure": {"cell": {"a": 10.678, "b": 11.351, "c": 5.473, "beta": 118.67}, "sites": [["Dy", "8f", 0.2341, 0.1353, 0.236], ["Co", "4e", 0, 0.5041, 0.25], ["Co", "8f", 0.0992, 0.1378, 0.6276], ["Si", "4e", 0, 0.012, 0.25], ["Si", "4e", 0, 0.2685, 0.25], ["Si", "4e", 0, 0.7155, 0.25], ["Si", "8f", 0.1616, 0.4004, 0.1639]], "relaxed_in": "r²SCAN", "starting_structure": "a calculated one from the Materials Project"}, "ground_state": {"method": "r²SCAN", "program": "our DFT code", "energy_above_hull_meV_per_atom": 0}, "notes_on_the_results": {"notes": ["By their coarse meshes of k-points, the list's energies can be several meV off.", "Spins are parallel out to 5.47 Å, and opposed in all of the Co1–Co1 pairs at 7.29 Å and in all at 7.43 Å. The spins form alternating (010) layers, 5.7 Å apart.", "This is the lowest state found from ten collinear starts. The list's distances and energies, per magnetic atom, are from rougher runs with fewer k-points, on the structure relaxed from parallel spins. With the two compared states relaxed and with the full k-points, this state lies 4.0 meV per magnetic atom below parallel spins. The list leaves out further states, from +42 up. The atoms that count as magnetic here are 1/3 of the Co."]}}